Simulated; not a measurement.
{"fragment": "CH3CH2CH2", "formula": "C3H7", "face": "θ-CuAl₂(001)", "about": "Part of a network of reactions for the thermal atomic layer deposition of CuAl2 on itself. The slab was cut from the crystal at rev-vdW-DF2's lattice (a = 6.044, c = 4.870 Å), and is 7.1 Å thick, with its lowest 55% of atoms held and Al outermost. In rev-vdW-DF2 it had the lowest surface energy of 29 endings of 9 low-index faces that aren't polar, each in its smallest cell, at chemical potentials midway between those of the film's equilibria with its two neighbouring solids. In rev-vdW-DF2's tests of this slab with Cl, CO and an adatom, a finer k-mesh than the energies' moved an energy of adsorption by up to 0.07 eV (5.8%), a wider cell (where the site was the same) by 0.02 eV (1.8%), and more held layers by 0.10 eV (8.0%), where the percentages are of those energies' mean size. The film is taken to be this form of the crystal, though it may grow in another, or be amorphous.", "method": "Plane-wave PAW DFT. rev-vdW-DF2 made the structures and vibrations, from starts that learned potentials proposed, and r²SCAN+rVV10, optB88-vdW and RPBE are single points on those structures. optB88-vdW is close kin to rev-vdW-DF2, so their agreement shows little, and RPBE has no dispersion, so it binds large fragments too weakly. A star marks what is adsorbed. Each fragment is alone in its cell on a clean face, where a film that grows is crowded and rough. Energies are electronic, with no zero-point energy unless they say so. The slab is Al64Cu24, with its lowest 48 atoms held, in a cell of 1.46 nm² by 25 Å, with a dipole correction. Its k-mesh is 3×3 for structures and 3×3 for energies, which are extrapolated from a Gaussian smearing of 0.2 eV. Each energy had a search for lower electronic states. rev-vdW-DF2's also tested for a magnet, and the other methods have spin only where it found one. Free molecules and solids were relaxed in rev-vdW-DF2 too, in cells and meshes of their own, and each method has one cutoff for them and the slab. Atoms count as bonded within 1.22 times the sum of their covalent radii plus 0.1 Å, and hollows of different stacking aren't told apart. Wavenumbers are with the slab held still, so by the reduced mass the stretch of a bond to one of its atoms is too low, by up to about half where that atom is much the lighter.", "search": "The learned potential PET-MAD relaxed 112 starts, which were made by docking it at random sites. It then tried 64 changes to the lowest. Another learned potential relaxed 144 more starts. DFT relaxed 5 of the proposed structures.", "known_errors": ["Against 9 binding energies of H, O and small molecules on Ru, Rh and Ir, derived from measurements, the mean absolute error was 0.33 eV (29% of the mean size) in rev-vdW-DF2, 0.49 (43%) in r²SCAN+rVV10, 0.33 (29%) in optB88-vdW and 0.29 (25%) in RPBE. In rev-vdW-DF2, all of them were too strong. RPBE's error is mostly that of NH₃ and two alkanes, which it binds too weakly or not at all. In rev-vdW-DF2, 7 differences between them of over 0.2 eV (0.61 on average) were 25% off, and 100% had the right sign. So rev-vdW-DF2 missed our pass mark (0.2 eV and 25%, with differences under 50% off and 85% right in sign). Trends between faces are barely tested. No measured case had a halogen, a precursor or a large ligand, or was on Mo or a compound.", "A random 75 early fragments were searched again, about three times as hard and from another seed. In rev-vdW-DF2 that found a state over 0.1 eV lower (3% of a mean formation energy) in 6 of them, by at most 0.8 eV. The larger ones among them had had about 50 to 65 starts on PET-MAD, where later ones have 112."], "formation_energy_eV": {"reaction": "3 CH4(g) → CH3CH2CH2* + 2.5 H2(g)", "rev-vdW-DF2": 1.43, "r²SCAN+rVV10": 1.67, "optB88-vdW": 1.34, "RPBE": 2.14, "range": "0.80 eV, 49% of their mean size (0.33 eV without RPBE)", "signs": "agree"}, "in_rev-vdW-DF2": {"bonded": "C to 1 Al", "bonds_to_the_slab_Å": {"C1–Al(s)": [2.02]}, "own_bonds_Å": {"C1–C4": 1.53, "C4–C7": 1.53}, "bader_charge_e": -0.72, "bader_charges_e": {"C1": -0.63, "C4": 0.06, "C7": 0.03}, "work_function_eV": {"clean": 4.06, "with_it": 4.1}, "largest_move_of_a_slab_atom_Å": 0.55, "poses_and_their_eV_above_it_on_the_structures_mesh": [["C to 1 Al", 0.0], ["C to 1 Al", 0.02]], "structure_Å": "C1 0.00 0.00 2.44; H2 0.93 0.39 2.90; H3 -0.04 -1.08 2.69; C4 -1.20 0.73 3.04; H5 -2.14 0.34 2.59; H6 -1.17 1.80 2.77; C7 -1.30 0.60 4.56; H8 -1.38 -0.46 4.86; H9 -0.41 1.02 5.05; H10 -2.18 1.13 4.96; Al(s) 0.24 0.22 0.45"}, "run_times": ["a search for a fragment's poses with the learned potential PET-MAD (98 atoms): 548 s on 16 vCPUs (AMD EPYC).", "relaxations with a learned potential, and not DFT (98 atoms): 11 s on one shared H100.", "rev-vdW-DF2 relaxation of a slab, 6 runs (88 to 98 atoms): 45 to 424 s each on 16 vCPUs (AMD EPYC).", "rev-vdW-DF2 single point on a slab, with a search for lower electronic states, 3 runs (88 to 98 atoms): 29 to 496 s each on 16 vCPUs (AMD EPYC).", "r²SCAN+rVV10 single point on a slab, with a search for lower electronic states, 2 runs (88 to 98 atoms): 112 to 232 s each on 16 vCPUs (AMD EPYC).", "optB88-vdW single point on a slab, with a search for lower electronic states, 2 runs (88 to 98 atoms): 32 to 78 s each on 16 vCPUs (AMD EPYC).", "RPBE single point on a slab, with a search for lower electronic states, 2 runs (88 to 98 atoms): 34 to 51 s each on 16 vCPUs (AMD EPYC).", "rev-vdW-DF2 force constants of an adsorbate by finite differences in the DFT code, 2 runs (98 atoms): 772 to 909 s each on 16 vCPUs (AMD EPYC)."]}